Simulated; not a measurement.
{"formula": "MoMn2P", "space_group": "Cmcm", "property": "orbital make-up of the electronic states", "method": {"name": "r²SCAN, with Löwdin's projections of the states", "program": "our DFT code", "known_error": "In our tests on 61 crystals, our DFT code and VASP agreed within 0.05 eV on a centre and 1 point on a share nine times in ten, but another choice of orbitals often changes a share by 10 to 60% of itself, and typically moves a centre by 0.1 eV, or by 0.3 for an early metal's d and 0.7 for a metal's p."}, "notes": ["Our DFT code projects the states on free atoms' orbitals, made orthogonal by Löwdin's method, and our own script averages over energy, so counts and shares are approximate.", "A shell's centre is the mean energy of the middle 80% of its filled states, over all its element's atoms, and its marks are the means around their 10% and 90% points. Its count includes its share of the bonds, so a formally empty shell has one too.", "Energies are from the Fermi level, and states are counted down to −12 eV, or −17 for Mo 4d and P 3p. A shell may have gaps between its marks, so its centre is a mean and needn't be a level. Weight in a distant band can pull a mark far out, and the centre too.", "Densities of states are of both spins, and are converged to about 5%, except beside narrow peaks and in dips. Those at the Fermi level are averaged over about 0.1 eV, so beside a steep edge they take in its tail.", "The rest of the states lies in shells that aren't named, such as most elements' outer s, or in no orbital, as between the atoms. Most metals' empty p shells aren't projected on, so their neighbours' counts and shares take in part of that weight.", "The remaining notes are on the crystal's structure and ground state.", "r²SCAN can give a metal moments that are too large, or that the real one lacks, and can choose the wrong order."], "structure": {"cell": {"a": 3.348, "b": 8.992, "c": 6.843}, "sites": [["Mo", "4c", 0, 0.0466, 0.25], ["Mn", "8f", 0, 0.3617, 0.0483], ["P", "4c", 0, 0.7654, 0.25]], "relaxed_in": "r²SCAN", "starting_structure": "a calculated one from the Alexandria database"}, "values": {"filled_shells": {"Mo 4d": {"electrons_per_atom": 5.5, "centre_eV": -2.56, "lower_mark_eV": -5.8, "upper_mark_eV": -0.5}, "Mn 3d": {"electrons_per_atom": 5.8, "centre_eV": -2.47, "lower_mark_eV": -4.8, "upper_mark_eV": -0.6}, "P 3p": {"electrons_per_atom": 3.8, "centre_eV": -5.46, "lower_mark_eV": -7.2, "upper_mark_eV": -2.3}}, "states_at_the_fermi_level_per_eV_per_atom": 0.59, "mean_states_per_eV_per_atom_in_ranges_from_the_fermi_level": {"−1.5 to 0 eV": 0.89, "−0.3 to 0 eV": 0.66, "0 to 0.3 eV": 0.48, "0 to 1.5 eV": 0.59}, "shares_at_the_fermi_level_percent": {"Mn 3d": 56, "Mo 4d": 33, "P 3p": 5, "the rest": 6}, "states_at_the_fermi_level_per_eV_per_atom_of_its_element": {"Mo 4d": 0.78, "Mn 3d": 0.66, "P 3p": 0.13}}, "ground_state": {"method": "r²SCAN", "program": "our DFT code", "energy_above_hull_meV_per_atom": 29, "magnetic_order": "antiferromagnetic"}, "notes_on_the_results": {"notes": ["Within 1.5 eV of the Fermi level the density of states, per eV and atom and averaged over about 0.1 eV, is highest (1.33) at −0.65 eV. It stays above half of that from −0.88 to −0.23 eV. Within 1.5 eV of the Fermi level it is lowest (0.27) at +0.55 eV."]}, "run_times": {"this_property": ["Our DFT code, r²SCAN single point with density of states (16 atoms, 220 k-points, 1,600-point k-mesh for the density of states, spin-polarised): 80 s on 16 vCPUs (AMD EPYC)."]}}